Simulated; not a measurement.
{"formula": "SrNiIrGe2", "space_group": "I-4m2", "property": "magnetic ground state among collinear orders", "method": {"name": "r²SCAN", "program": "dft", "known_error": "On metals of V to Ni other than oxides and halides in our tests, it told rightly whether a magnet has a net moment or is an antiferromagnet in 82 of 96, made strong magnets' net moments 14% too large on average, and gave moments to 13 of 22 that have no magnetic order. Its competing phases and elements may have used any of our builds. Put on one zero, their energies agreed within 0.13 meV per atom in nine of ten, but about one magnetic run in fifty ended in another state."}, "notes": ["The moments are spins alone, and a site's is that within a sphere whose radius is about 0.4 of its atom's shortest bond.", "The values with spin–orbit coupling rest on a further run, with no atom moved and the spins started along c. All the others leave it out.", "Plain r²SCAN's moments in the antiferromagnetic metals that we tested were about right where the measured ones are large, but 1 to 2 μB too high where those are about 2 μB or less. Plain r²SCAN also gives moments, small or large, to many metals that have no magnetic order."], "caution": "Some of these results are doubtful; see the notes after them.", "structure": {"cell": {"a": 4.128, "c": 10.893}, "sites": [["Sr", "2a", 0, 0, 0], ["Ni", "2c", 0, 0.5, 0.25], ["Ir", "2d", 0, 0.5, 0.75], ["Ge", "4e", 0, 0, 0.3667]], "relaxed_in": "r²SCAN", "starting_structure": "a calculated one from the Open Quantum Materials Database"}, "values": {"magnetic_order": "antiferromagnetic", "kind_of_order_is_decided_in_this_method": false, "net_moment_μB_per_formula_unit": 0.0, "site_moments_μB": {"Ni": [0.4, -0.4], "Ir": [0.13, -0.13]}, "with_spin_orbit": {"sizes_of_spin_moments_μB": {"Ni": 0.36}}, "without_it_on_the_same_k_points": {"sizes_of_spin_moments_μB": {"Ni": 0.37}}, "list_of_orders": [{"order": "parallel spins", "energy_meV_per_magnetic_atom": 0}, {"order": "the ground state's order (spins opposed in none of the Ni–Ni pairs at 4.12 Å and all at 6.20 Å)", "energy_meV_per_magnetic_atom": 2.4}, {"order": "spins opposed in all of the Ni–Ni pairs at 4.12 Å and half at 6.20 Å", "energy_meV_per_magnetic_atom": 3.6}, {"order": "spins opposed in half of the Ni–Ni pairs at 4.12 Å and 1/4 at 6.20 Å (0.2 μB on Ni)", "energy_meV_per_magnetic_atom": 12.9}]}, "ground_state": {"method": "r²SCAN", "program": "dft", "energy_above_hull_meV_per_atom": 34}, "notes_on_the_results": {"notes": ["By their coarse meshes of k-points, the list's energies can be several meV off.", "The magnetic order is undecided, since the lowest states are too close to rank with confidence. One of them has a net moment of 0.5 μB per formula unit, and the values are for another. Spins are parallel out to 5.84 Å, and opposed in all of the Ni–Ni pairs at 6.18 Å and in none at 8.26 Å. The spins form alternating (001) layers, 5.4 Å apart. DFT often gives a metal weak moments that the real one lacks, so this one's may not be real.", "This is the lowest state found from six collinear starts. The list's distances and energies, per Ni, are from rougher runs with fewer k-points, on the structure relaxed from parallel spins. With the two compared states relaxed and with the full k-points, this state lies 2.9 meV per Ni below parallel spins. The list leaves out the state without moments, which lies at +14.5."]}}